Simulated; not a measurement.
{"formula": "La3CuSiS7", "space_group": "P6_3", "property": "phonon spectrum", "method": {"name": "harmonic phonons by finite displacements in r²SCAN", "program": "The DFT code for the forces and phonopy 4.13 for the interpolation, with our own scripts for the force constants and sums", "known_error": "In our tests of r²SCAN on insulators without moments, the highest optical frequency at Γ, without any longitudinal shift, was typically 1.3% from the measured one (91 crystals) and the entropy at 298 K 1.2% (62), with nine in ten within about 6 and 4%, but one soft polar mode was 30% too low."}, "notes": ["The force constants are from frozen waves at 4 distinct wavevectors, on a superlattice that is at least 11 Å across.", "The LO–TO splitting is from Born charges and ε∞ found by perturbation theory with r²SCAN.", "The optical frequencies at Γ are without the shift of the longitudinal modes.", "The sums over the modes are given whether or not the crystal survives to each temperature, and leave out anharmonicity and thermal expansion.", "An instability between the calculated wavevectors could be missed, as could a weak one to a uniform strain.", "The Debye temperature is that of a Debye spectrum with the same mean frequency, and can lie far from the usual one, which rests on the sound waves.", "The dispersion's lines are in the reciprocal axes of the conventional cell, and run from Γ up to the wave that doubles the primitive cell. A point with * is interpolated, which is least sure for the lowest branches, and can make a real mode imaginary. At ζ = 0 the longitudinal modes have their shift for that direction.", "The remaining notes are on the crystal's structure and ground state.", "r²SCAN puts Cu's and Ag's filled d levels too high, so such a compound's gap is typically 0.6 to 1.1 eV too narrow, and can close."], "structure": {"cell": {"a": 10.358, "c": 5.851}, "sites": [["La", "6c", 0.1233, 0.3568, 0], ["Cu", "2a", 0, 0, 0.0223], ["Si", "2b", "1/3", "2/3", 0.4138], ["S", "2b", "1/3", "2/3", 0.7732], ["S", "6c", 0.0843, 0.2466, 0.5135], ["S", "6c", 0.1161, 0.5899, 0.2752]], "relaxed_in": "r²SCAN", "starting_structure": "a calculated one from the Materials Project"}, "values": {"has_imaginary_modes": false, "highest_frequency_cm-1": 561, "optical_frequencies_at_gamma_cm-1": [54, 73, 77, 77, 83, 83, 87, 90, 90, 90, 99, 108, 108, 112, 112, 117, 117, 126, 126, 132, 132, 138, 138, 142, 142, 158, 160, 166, 166, 167, 167, 174, 180, 180, 200, 205, 210, 210, 218, 218, 220, 220, 232, 236, 251, 251, 253, 260, 260, 276, 276, 278, 283, 289, 291, 291, 298, 310, 310, 311, 311, 394, 395, 493, 493, 511, 511, 541, 546], "highest_longitudinal_frequency_at_gamma_cm-1": 560, "frequencies_at_zone_boundary_cm-1": {"M": [43, 46, 47, 52, 72, 74, 78, 80, 84, 88, 90, 91, 93, 95, 100, 101, 103, 110, 114, 117, 122, 129, 130, 135, 137, 142, 147, 153, 155, 166, 166, 168, 170, 172, 174, 176, 177, 201, 206, 212, 214, 217, 218, 220, 220, 231, 236, 249, 254, 259, 265, 268, 275, 280, 287, 288, 293, 294, 296, 300, 309, 309, 311, 312, 394, 394, 493, 504, 512, 515, 543, 545], "A": [66, 66, 69, 69, 78, 78, 80, 80, 82, 82, 84, 84, 104, 104, 114, 114, 115, 115, 118, 118, 119, 119, 130, 130, 135, 135, 140, 140, 166, 166, 168, 168, 172, 172, 188, 188, 195, 195, 203, 203, 227, 227, 227, 227, 228, 228, 244, 244, 254, 254, 262, 262, 277, 277, 286, 286, 288, 288, 291, 291, 307, 307, 309, 309, 397, 397, 503, 503, 503, 503, 560, 560], "L": [69, 69, 71, 71, 77, 77, 79, 79, 85, 85, 88, 88, 93, 93, 112, 112, 118, 118, 121, 121, 123, 123, 130, 130, 133, 133, 138, 138, 165, 165, 168, 168, 174, 174, 187, 187, 197, 197, 205, 205, 217, 217, 226, 226, 233, 233, 241, 241, 259, 259, 263, 263, 276, 276, 282, 282, 288, 288, 296, 296, 307, 307, 310, 310, 397, 397, 503, 503, 504, 504, 558, 558]}, "dispersion_cm-1": {"(ζ, 0, 0)": {"ζ = 0": [0, 0, 0, 54, 73, 77, 77, 83, 83, 87, 90, 90, 90, 99, 108, 109, 112, 112, 117, 117, 126, 126, 132, 133, 138, 142, 142, 158, 158, 160, 167, 167, 167, 169, 174, 180, 181, 200, 205, 210, 210, 218, 218, 220, 221, 232, 236, 251, 253, 260, 260, 276, 276, 278, 283, 289, 290, 291, 298, 298, 310, 310, 311, 311, 394, 395, 493, 511, 511, 511, 541, 546], "ζ = 1/4*": [25, 27, 45, 54, 67, 76, 77, 82, 84, 85, 88, 90, 93, 100, 104, 105, 109, 111, 117, 119, 123, 128, 130, 134, 137, 141, 145, 154, 158, 164, 166, 167, 169, 171, 174, 179, 179, 200, 205, 211, 212, 217, 218, 220, 221, 231, 236, 250, 252, 259, 263, 271, 275, 279, 287, 290, 290, 293, 296, 299, 309, 310, 311, 311, 394, 394, 493, 506, 511, 514, 542, 546], "ζ = 1/2": [43, 46, 47, 52, 72, 74, 78, 80, 84, 88, 90, 91, 93, 95, 100, 101, 103, 110, 114, 117, 122, 129, 130, 135, 137, 142, 147, 153, 155, 166, 166, 168, 170, 172, 174, 176, 177, 201, 206, 212, 214, 217, 218, 220, 220, 231, 236, 249, 254, 259, 265, 268, 275, 280, 287, 288, 293, 294, 296, 300, 309, 309, 311, 312, 394, 394, 493, 504, 512, 515, 543, 545]}, "(ζ, ζ, 0)": {"ζ = 0": [0, 0, 0, 54, 73, 77, 77, 83, 83, 87, 90, 90, 90, 99, 108, 109, 112, 112, 117, 117, 126, 126, 132, 133, 138, 142, 142, 158, 158, 160, 167, 167, 167, 169, 174, 180, 181, 200, 205, 210, 210, 218, 218, 220, 221, 232, 236, 251, 253, 260, 260, 276, 276, 278, 283, 289, 290, 291, 298, 298, 310, 310, 311, 311, 394, 395, 493, 511, 511, 511, 541, 546], "ζ = 1/3*": [47, 50, 58, 58, 60, 60, 78, 87, 87, 88, 94, 94, 94, 96, 97, 97, 107, 111, 111, 119, 120, 120, 135, 135, 136, 144, 144, 155, 155, 165, 166, 169, 169, 172, 174, 174, 178, 203, 203, 214, 214, 216, 219, 219, 221, 231, 236, 250, 255, 255, 264, 271, 271, 283, 283, 292, 292, 293, 296, 302, 308, 308, 312, 312, 394, 394, 493, 508, 508, 516, 544, 544], "ζ = 1/2": [43, 46, 47, 52, 72, 74, 78, 80, 84, 88, 90, 91, 93, 95, 100, 101, 103, 110, 114, 117, 122, 129, 130, 135, 137, 142, 147, 153, 155, 166, 166, 168, 170, 172, 174, 176, 177, 201, 206, 212, 214, 217, 218, 220, 220, 231, 236, 249, 254, 259, 265, 268, 275, 280, 287, 288, 293, 294, 296, 300, 309, 309, 311, 312, 394, 394, 493, 504, 512, 515, 543, 545]}, "(0, 0, ζ)": {"ζ = 0": [0, 0, 0, 55, 76, 77, 77, 83, 83, 87, 90, 90, 90, 99, 108, 108, 112, 112, 117, 117, 126, 126, 133, 135, 138, 138, 142, 142, 158, 162, 167, 167, 167, 167, 180, 180, 200, 204, 210, 210, 218, 218, 220, 220, 226, 236, 236, 251, 251, 253, 260, 260, 276, 276, 283, 285, 289, 291, 291, 304, 310, 310, 311, 311, 394, 395, 493, 493, 511, 511, 546, 560], "ζ = 1/4*": [39, 39, 62, 65, 74, 77, 79, 80, 84, 87, 88, 88, 93, 99, 110, 113, 113, 113, 119, 119, 125, 127, 134, 134, 137, 138, 140, 142, 159, 163, 164, 165, 167, 170, 180, 185, 201, 201, 203, 206, 222, 222, 225, 226, 227, 233, 238, 250, 250, 255, 257, 265, 277, 281, 282, 282, 288, 291, 292, 298, 309, 309, 309, 311, 395, 396, 496, 497, 508, 509, 552, 561], "ζ = 1/2": [66, 66, 69, 69, 78, 78, 80, 80, 82, 82, 84, 84, 104, 104, 114, 114, 115, 115, 118, 118, 119, 119, 130, 130, 135, 135, 140, 140, 166, 166, 168, 168, 172, 172, 188, 188, 195, 195, 203, 203, 227, 227, 227, 227, 228, 228, 244, 244, 254, 254, 262, 262, 277, 277, 286, 286, 288, 288, 291, 291, 307, 307, 309, 309, 397, 397, 503, 503, 503, 503, 560, 560]}}, "density_of_states": {"bin_width_cm-1": 40, "percent_of_modes": [1, 9, 18, 13, 12, 13, 10, 14, 0, 3, 0, 0, 6, 3, 0]}, "mean_frequency_cm-1": 212, "mean_frequency_by_element_cm-1": {"La": 109, "Cu": 141, "Si": 393, "S": 241}, "debye_temperature_of_the_mean_frequency_K": 408, "widest_gap_cm-1": 96, "branch_groups": [{"branches": 64, "range_cm-1": [0, 312], "kinetic_energy_percent": {"S": 59, "La": 28}}, {"branches": 2, "range_cm-1": [394, 397], "kinetic_energy_percent": {"S": 99}}, {"branches": 4, "range_cm-1": [493, 516], "kinetic_energy_percent": {"Si": 63, "S": 37}}, {"branches": 2, "range_cm-1": [541, 561], "kinetic_energy_percent": {"Si": 64, "S": 36}}], "zero_point_energy_meV_per_atom": 39.5, "vibrational_free_energy_meV_per_atom": {"50 K": 39, "100 K": 36, "200 K": 20, "298 K": -7, "600 K": -129, "1000 K": -349}, "vibrational_entropy_J_per_K_mol_atoms": {"50 K": 2.9, "100 K": 9.6, "200 K": 21.4, "298 K": 29.9, "600 K": 46.4, "1000 K": 58.9}, "isochoric_heat_capacity_J_per_K_mol_atoms": {"50 K": 6.0, "100 K": 13.5, "200 K": 20.1, "298 K": 22.4, "600 K": 24.2, "1000 K": 24.7}, "isochoric_specific_heat_at_298_K_J_per_g_K": 0.367, "mean_on_site_force_constant_N_per_m": {"La": 116, "Cu": 99, "Si": 305, "S": 128}, "rms_displacement_along_one_axis_at_298_K_Å": {"La": 0.085, "Cu": 0.109, "Si": 0.083, "S": 0.091}, "rms_displacement_along_one_axis_at_0_K_Å": {"La": 0.036, "Cu": 0.049, "Si": 0.047, "S": 0.052}, "rms_displacement_by_axis_at_298_K_Å": {"La": {"c": 0.089, "perpendicular to c": 0.083}, "Cu": {"c": 0.135, "perpendicular to c": 0.093}, "Si": {"c": 0.077, "perpendicular to c": 0.086}, "S": {"c": 0.094, "perpendicular to c": 0.09}}}, "ground_state": {"method": "r²SCAN", "program": "dft", "energy_above_hull_meV_per_atom": 0, "magnetic_order": "none"}, "notes_on_the_results": {"notes": ["The zone's boundary is listed only where a wave doubles the cell. The softest mode there has 63% of its kinetic energy on La, 24% on S and 11% on Cu, and moves the atoms mostly perpendicular to c."]}, "run_times": {"this_property": ["r²SCAN single point (24 atoms, 72 k-points): 64 s on 4 vCPUs (AMD EPYC).", "r²SCAN single point, 108 runs: from 30 s (24 atoms, 72 k-points) to 2.2 min (48 atoms, 36 k-points) on 16 vCPUs (AMD EPYC), summing to 2.1 h.", "r²SCAN DFPT permittivity and Born charges with their ground state (24 atoms, 45 k-points, further k-points of its own for the field's response): 49 s on 16 vCPUs (AMD EPYC).", "phonopy, phonon spectrum and thermal properties from given force constants (24 atoms): 6 s on 4 vCPUs (AMD EPYC).", "phonopy, phonon density of states from given force constants (24 atoms): 4 s on 4 vCPUs (AMD EPYC).", "phonopy, phonon dispersion from given force constants (24 atoms): 2 s on 4 vCPUs (AMD EPYC).", "Together these used 33 vCPU-hours."]}}